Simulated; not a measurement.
{"material": "YPdZn", "space_group": "Pnma (62)", "method": "Plane-wave PAW DFT in our DFT code, on a perfect, fully ordered crystal, which may really be disordered, or stable only at another pressure or temperature. The main method, r²SCAN, relaxed it at 0 K within its space group, and searched its primitive cell for a lower electronic or magnetic state. Its Fermi surface is in r²SCAN, PBEsol, LAK (the meta-GGA of Lebeda, Aschebrock and Kümmel), HSE06 and r²SCAN with spin–orbit coupling, all from that structure and any moments, with no further search. Spin–orbit coupling is left out unless it's named. The interpolated bands were cut into sheets at a row of energies, for a thermal mean at 295 K, and Chambers's formula was summed over the electrons' semiclassical orbits on them, without magnetic breakdown. Except in any section on phonons, the scattering isn't calculated. Every state is assumed to have either the same mean free path λ or the same relaxation time, whose size then cancels from the weak-field Hall coefficient. In r²SCAN with spin–orbit coupling the sheets are the program's coarser ones, since the run with the usual ones failed. The Hall tensors for assumed scattering in r²SCAN with spin–orbit coupling, at 295 K, and any bands' parts of them, come instead from further runs, in which our own code summed the weak-field limit of Chambers's formula over the sheets' triangles, with no orbits. Those sheets were cut at the usual accuracy, though in r²SCAN with spin–orbit coupling without the program's optional refinement.", "definitions": "The Hall tensor R is that of E = (R B) × J, and is negative for electrons. Its mean is a third of its trace. The Hall density is 1/|eR|, from that mean, and counts the carriers only for a single round pocket. ρλ is the resistivity times an equal path, and its mean is that of the mean conductivity. The Hall mobility is the size of the mean R over the mean resistivity, so in an anisotropic metal it mixes directions. It's left out where the anisotropy is extreme, or puts it above the mobility for every choice of axes. The ballistic conductance is per area of the named plane. x lies along a, y in the plane of a and b, and z at right angles to both.", "tests": "Our tests, as shares of a Hall tensor's largest component (or of 0.5e-10 m³/C, if that is more), for assumed scattering: in the main method, finer meshes and sheets moved about 4,000 metals' tensors at 0 K by a median 0.3%, about one in 100 by over 10%, and the worst by 56%. Our own sum over the triangles stands in for the orbits where the usual sheets failed, where ρλ differs over tenfold between directions, or where the tensors at 0 and 295 K lie very far apart. In PBEsol, VASP with BoltzTraP2 repeated 131 cells of up to 8 atoms within a median 2.5% for equal paths and 5% for equal times, though a tenth were over about 20% off, and the worst 73%. The finer settings moved the mean transverse magnetoresistance at 100 T nm by a median 0.3% of itself and up to 20%, where it's over 0.001%. HSE06's k-mesh is twice as coarse as the others', and neither it nor the phonons' meshes were tested.", "lab_check": "Our Hall coefficients missed their lab check, which was fixed beforehand for equal paths. In 15 nonmagnetic compounds at room temperature, two of them silicides and none an aluminide, the main method's differed from the measured ones by a median 59%, with one sign wrong, and 5 of 14 elements' signs were wrong too. For equal times the compounds' differed by 57%, with no sign wrong. With the phonons' own scattering they differed by 39%, with no sign wrong, in the 14 that gave a value. Most of the measurements are of films or were read off figures, and three doubtful ones were left out. Other studies of three of our worst misses, which we looked for only afterwards, differ from those used by up to tenfold and lie nearer to ours, so these figures may overstate our errors up to twofold.", "series": ["Crystals in Pnma with 4 Pd, 4 Y and 4 X in the primitive cell: Hall coefficients"], "doubts": ["Some of these results are doubtful; see the notes after them."], "with_the_phonons'_scattering": "Its phonons weren't calculated, so its stability is unchecked too.", "Hall_coefficient_at_295_K_for_assumed_scattering_1e-10_m3_C": {"r²SCAN": {"equal_mean_free_paths": {"field along a": 2.0, "field along b": 1.72, "field along c": 2.54, "mean": 2.09}, "equal_relaxation_times": {"field along a": 2.19, "field along b": 4.61, "field along c": 1.8, "mean": 2.87}}, "PBEsol": {"equal_mean_free_paths": {"field along a": 1.71, "field along b": 1.52, "field along c": 2.25, "mean": 1.83}, "equal_relaxation_times": {"field along a": 2.06, "field along b": 4.35, "field along c": 1.64, "mean": 2.68}}, "LAK": {"equal_mean_free_paths": {"field along a": 2.1, "field along b": 1.8, "field along c": 2.71, "mean": 2.21}, "equal_relaxation_times": {"field along a": 2.01, "field along b": 4.21, "field along c": 2.03, "mean": 2.75}}, "HSE06": {"equal_mean_free_paths": {"field along a": 2.03, "field along b": 2.01, "field along c": 2.59, "mean": 2.21}, "equal_relaxation_times": {"field along a": 2.07, "field along b": 4.8, "field along c": 1.85, "mean": 2.91}}, "r²SCAN with spin–orbit coupling": {"equal_mean_free_paths": {"field along a": 2.13, "field along b": 1.94, "field along c": 2.55, "mean": 2.21}, "equal_relaxation_times": {"field along a": 2.46, "field along b": 5.08, "field along c": 1.84, "mean": 3.13}}}, "its_mean_for_equal_paths": {"sign": "All 5 methods with a value have it positive, though they share that assumption.", "range_across_methods_1e-10_m3_C": 0.38, "as_percent_of_their_mean_size": 18.0}, "from_that_mean": {"r²SCAN": {"sign": "as of holes", "Hall_density_1e22_per_cm3": 2.99, "Hall_density_per_atom": 0.581, "Hall_mobility_for_each_nm_of_path_cm2_V_s": 1.3}, "PBEsol": {"sign": "as of holes", "Hall_density_1e22_per_cm3": 3.42, "Hall_density_per_atom": 0.663, "Hall_mobility_for_each_nm_of_path_cm2_V_s": 1.16}, "LAK": {"sign": "as of holes", "Hall_density_1e22_per_cm3": 2.83, "Hall_density_per_atom": 0.549, "Hall_mobility_for_each_nm_of_path_cm2_V_s": 1.36}, "HSE06": {"sign": "as of holes", "Hall_density_1e22_per_cm3": 2.82, "Hall_density_per_atom": 0.548, "Hall_mobility_for_each_nm_of_path_cm2_V_s": 1.37}, "r²SCAN with spin–orbit coupling": {"sign": "as of holes", "Hall_density_1e22_per_cm3": 2.83, "Hall_density_per_atom": 0.549, "Hall_mobility_for_each_nm_of_path_cm2_V_s": 1.36}}, "by_band_in_r²SCAN_for_equal_paths": {"about": "The bands near the Fermi level, upwards in energy, but for those with next to no part. Two that a screw axis sticks together on a face of the zone count as one.", "bands": [{"percent_of_the_conductivity": 15.6, "part_of_the_mean_Hall_coefficient_1e-10_m3_C": 2.19}, {"percent_of_the_conductivity": 44.7, "part_of_the_mean_Hall_coefficient_1e-10_m3_C": 0.601}, {"percent_of_the_conductivity": 39.7, "part_of_the_mean_Hall_coefficient_1e-10_m3_C": -0.677}, {"percent_of_the_conductivity": 0.0, "part_of_the_mean_Hall_coefficient_1e-10_m3_C": -0.023}]}, "magnetoresistance": {"about": "The rise of the resistivity in a field, in % and to no finer than 0.001, for equal paths. It depends only on the field times the path. A mean is over fields and currents along x, y and z. These values have no lab check.", "transverse_mean": {"r²SCAN": {"100 T nm": 2.0, "1000 T nm": 49.0}, "PBEsol": {"100 T nm": 2.1, "1000 T nm": 52.0}, "LAK": {"100 T nm": 1.8, "1000 T nm": 46.0}, "HSE06": {"100 T nm": 2.0, "1000 T nm": 48.0}, "r²SCAN with spin–orbit coupling": {"100 T nm": 2.7, "1000 T nm": 63.0}}, "longitudinal_mean": {"r²SCAN": {"100 T nm": 0.96, "1000 T nm": 18.0}, "PBEsol": {"100 T nm": 1.0, "1000 T nm": 19.0}, "LAK": {"100 T nm": 0.92, "1000 T nm": 18.0}, "HSE06": {"100 T nm": 0.94, "1000 T nm": 18.0}, "r²SCAN with spin–orbit coupling": {"100 T nm": 0.81, "1000 T nm": 16.0}}, "in_r²SCAN_at_100_T_nm": {"field along x": {"current along x": 0.77, "current along y": 0.43, "current along z": 3.6}, "field along y": {"current along x": 0.85, "current along y": 0.36, "current along z": 2.3}, "field along z": {"current along x": 3.1, "current along y": 1.5, "current along z": 1.8}}}, "Fermi_surface": {"r²SCAN": {"rho_lambda_1e-16_ohm_m2": {"along a": 15.9, "along b": 10.3, "along c": 36.9, "mean": 16.0}, "mean_speed_1e5_m_s": 5.49, "ballistic_conductance_1e15_S_m2": {"(001)": 0.288, "(100)": 0.442, "(010)": 0.594, "(110)": 0.6, "(101)": 0.383, "(011)": 0.544, "(111)": 0.556}}, "PBEsol": {"rho_lambda_1e-16_ohm_m2": {"along a": 15.8, "along b": 10.2, "along c": 33.1, "mean": 15.7}, "mean_speed_1e5_m_s": 5.04, "ballistic_conductance_1e15_S_m2": {"(001)": 0.308, "(100)": 0.446, "(010)": 0.601, "(110)": 0.604, "(101)": 0.394, "(011)": 0.552, "(111)": 0.563}}, "LAK": {"rho_lambda_1e-16_ohm_m2": {"along a": 16.0, "along b": 10.1, "along c": 42.6, "mean": 16.2}, "mean_speed_1e5_m_s": 5.72, "ballistic_conductance_1e15_S_m2": {"(001)": 0.262, "(100)": 0.435, "(010)": 0.597, "(110)": 0.601, "(101)": 0.372, "(011)": 0.543, "(111)": 0.556}}, "HSE06": {"rho_lambda_1e-16_ohm_m2": {"along a": 16.0, "along b": 10.2, "along c": 38.7, "mean": 16.1}, "mean_speed_1e5_m_s": 6.46, "ballistic_conductance_1e15_S_m2": {"(001)": 0.279, "(100)": 0.436, "(010)": 0.592, "(110)": 0.6, "(101)": 0.379, "(011)": 0.541, "(111)": 0.556}}, "r²SCAN with spin–orbit coupling": {"rho_lambda_1e-16_ohm_m2": {"along a": 16.1, "along b": 10.2, "along c": 38.8, "mean": 16.2}, "mean_speed_1e5_m_s": 5.4, "ballistic_conductance_1e15_S_m2": {"(001)": 0.276, "(100)": 0.436, "(010)": 0.594, "(110)": 0.597, "(101)": 0.378, "(011)": 0.542, "(111)": 0.553}}}, "at_0_K": {"Hall_coefficient_1e-10_m3_C": {"r²SCAN": {"equal_mean_free_paths": {"field along a": 2.01, "field along b": 2.29, "field along c": 2.51, "mean": 2.27}, "equal_relaxation_times": {"field along a": 2.16, "field along b": 4.77, "field along c": 1.78, "mean": 2.9}}}, "largest_change_of_a_component_with_finer_meshes_and_sheets_in_r²SCAN": {"equal_mean_free_paths": {"1e-10_m3_C": 0.008, "percent_of_the_largest_component": 0.3}, "equal_relaxation_times": {"1e-10_m3_C": 0.013, "percent_of_the_largest_component": 0.3}}}, "copper_calculated_likewise": {"Hall_coefficient_at_295_K_1e-10_m3_C": {"with_the_phonons'_scattering": {"r²SCAN": -0.399, "PBEsol": -0.389, "RPBE": -0.477}, "equal_mean_free_paths": {"r²SCAN": -0.357, "PBEsol": -0.358, "LAK": -0.35, "HSE06": -0.375}, "equal_relaxation_times": {"r²SCAN": -0.452, "PBEsol": -0.453, "LAK": -0.444, "HSE06": -0.472}}, "transverse_magnetoresistance_at_100_T_nm_percent": {"r²SCAN": 0.027, "PBEsol": 0.027, "LAK": 0.027, "HSE06": 0.028}}, "structure_in_r²SCAN": {"conventional_cell": {"lengths_A": [6.9677, 4.1442, 8.0642], "angles_deg": [90.0, 90.0, 90.0]}, "primitive_vectors_A": [[6.9677, 0.0, 0.0], [0.0, 4.1442, 0.0], [0.0, 0.0, 8.0642]], "fractional_sites": [["Y", 0.0428, 0.25, 0.1906], ["Y", 0.4572, 0.75, 0.6906], ["Y", 0.9572, 0.75, 0.8094], ["Y", 0.5428, 0.25, 0.3094], ["Pd", 0.2558, 0.25, 0.8837], ["Pd", 0.2442, 0.75, 0.3837], ["Pd", 0.7442, 0.75, 0.1163], ["Pd", 0.7558, 0.25, 0.6163], ["Zn", 0.1401, 0.25, 0.5656], ["Zn", 0.3599, 0.75, 0.0656], ["Zn", 0.8599, 0.75, 0.4344], ["Zn", 0.6401, 0.25, 0.9344]]}, "notes_on_the_results": {"doubts": ["In HSE06 the program warned of a possible lower state, with a gap or unpaired spins, though true metals can get that warning too. None was searched for.", "In r²SCAN its ρλ differs 3.6-fold between directions, so a polycrystal's Hall coefficient can lie far from this mean."]}, "run_times": ["r²SCAN relaxation of the crystal, with a search for lower electronic states, in our DFT code (12 atoms): 502 s on 32 vCPUs (Intel Xeon).", "r²SCAN Fermi sheets at 295 K, with their orbits in a magnetic field, in our DFT code (12 atoms): 332 s on 16 vCPUs (AMD EPYC).", "r²SCAN Fermi sheets at 0 K, with their orbits in a magnetic field, in our DFT code, 2 runs (12 atoms): 42 to 89 s each on 16 vCPUs (AMD EPYC).", "PBEsol Fermi sheets at 295 K, with their orbits in a magnetic field, in our DFT code (12 atoms): 350 s on 16 vCPUs (Intel Xeon).", "LAK Fermi sheets at 295 K, with their orbits in a magnetic field, in our DFT code (12 atoms): 216 s on 16 vCPUs (AMD EPYC).", "HSE06 Fermi sheets at 295 K, with their orbits in a magnetic field, in our DFT code (12 atoms): 240 s on 16 vCPUs (AMD EPYC).", "r²SCAN with spin–orbit coupling Fermi sheets at 295 K, with their orbits in a magnetic field, in our DFT code, in which at least one calculation stopped for want of memory: 333 s on 16 vCPUs (AMD EPYC).", "r²SCAN with spin–orbit coupling Fermi sheets at 295 K, with their orbits in a magnetic field, in our DFT code (12 atoms): 95 s on 16 vCPUs (AMD EPYC).", "r²SCAN with spin–orbit coupling Fermi sheets at 295 K, for the sum over their triangles, in our DFT code (12 atoms): 143 s on 16 vCPUs (AMD EPYC)."]}